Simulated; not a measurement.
{"formula": "C14H13N3O4S", "space_group": "P-1", "property": "band gap", "method": {"name": "HSE06, without phonons or spin–orbit coupling, but for the values that name the coupling", "program": "dft", "known_error": ""}, "notes": ["Coordinates of k are in the reciprocal axes of the conventional cell."], "values": {"band_gap_eV": 2.8, "gap_type": "indirect", "valence_top_at": "zone-boundary point k = (0.5, 0, 0)", "conduction_bottom_at": "Γ", "least_direct_gap_eV": 2.86, "least_direct_gap_at": "zone-boundary point k = (0, 0.5, 0)", "band_gap_with_spin_orbit_eV": 2.8}, "structure": {"cell": {"a": 5.517, "b": 10.315, "c": 11.818, "alpha": 94.71, "beta": 93.8, "gamma": 98.72}, "sites": [["C", "2i", 0.0021, 0.3185, 0.0457], ["C", "2i", 0.0623, 0.8565, 0.8335], ["C", "2i", 0.1287, 0.7418, 0.8715], ["C", "2i", 0.1317, 0.0887, 0.1226], ["C", "2i", 0.2009, 0.2679, 0.0017], ["C", "2i", 0.247, 0.4245, 0.5707], ["C", "2i", 0.2619, 0.1517, 0.0409], ["C", "2i", 0.2638, 0.1919, 0.5089], ["C", "2i", 0.3413, 0.3356, 0.9136], ["C", "2i", 0.3395, 0.545, 0.6294], ["C", "2i", 0.3225, 0.5466, 0.2889], ["C", "2i", 0.3684, 0.3147, 0.5759], ["C", "2i", 0.4171, 0.6675, 0.3493], ["C", "2i", 0.4407, 0.4392, 0.3014], ["H", "2i", 0.052, 0.5935, 0.9858], ["H", "2i", 0.0885, -0.0036, 0.3792], ["H", "2i", 0.0771, 0.4113, 0.5168], ["H", "2i", 0.1799, -0.0016, 0.1522], ["H", "2i", 0.1554, 0.5388, 0.2338], ["H", "2i", 0.2812, 0.7014, 0.837], ["H", "2i", 0.2442, 0.6287, 0.6211], ["H", "2i", 0.248, 0.3042, 0.8292], ["H", "2i", 0.3432, 0.1037, 0.5207], ["H", "2i", 0.3541, 0.4425, 0.9276], ["H", "2i", 0.4136, 0.1105, 0.0061], ["H", "2i", 0.3638, 0.3437, 0.258], ["H", "2i", 0.5261, 0.3104, 0.912], ["O", "2i", 0.1674, 0.7706, 0.2349], ["O", "2i", 0.2923, 0.0713, 0.7608], ["O", "2i", 0.2927, 0.8668, 0.4025], ["O", "2i", 0.4029, 0.8542, 0.6922], ["N", "2i", 0.0165, 0.929, 0.6175], ["N", "2i", 0.0781, 0.1906, 0.4368], ["N", "2i", 0.284, 0.7754, 0.3274], ["S", "2i", 0.2226, 0.9328, 0.7269]], "relaxed_in": "r²SCAN+rVV10", "starting_structure": "a measured one from the Crystallography Open Database"}, "ground_state": {"method": "r²SCAN+rVV10", "program": "dft", "energy_above_hull_meV_per_atom": 359, "band_gap_eV": 1.99, "magnetic_order": "none"}, "notes_on_the_results": {"notes": ["Spin–orbit coupling doesn't change the gap in r²SCAN on this structure, and so is taken not to change HSE06's.", "The remaining notes are on the crystal's structure and ground state.", "Its volume ends 8% smaller than in the measured structure from which it began. The calculation leaves out thermal and zero-point expansion."]}, "run_times": {"this_property": ["HSE06 single point with band energies (70 atoms, 16 k-points, bands at 5 k-points): 45 s on 32 vCPUs (Intel Xeon).", "r²SCAN single point, 2 runs (70 atoms): 9 s (16 k-points) and 24 s (72 k-points) on 16 vCPUs (AMD EPYC).", "r²SCAN single point with band energies, 3 runs (70 atoms, 16 k-points): from 12 s (bands at 15 k-points) to 34 s (bands at 80 k-points) on 16 vCPUs (AMD EPYC), summing to 79 s.", "r²SCAN+SOC single point with band energies (70 atoms, 16 k-points, with a search for the band edges over many further k-points): 32 s on 16 vCPUs (AMD EPYC).", "Together these used 62 vCPU-minutes.", "Of these, the runs added for a study of the band edges with spin–orbit coupling (methods run: r²SCAN, r²SCAN+SOC) used 38 vCPU-minutes.", "A calculation may also rest on runs that weren't added for it."]}}